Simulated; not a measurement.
{"title": "Hydrogen abstraction by a radical, on α-cristobalite SiO₂(101) with 4.9 single silanols per nm²: first SiH₂(NHtBu)₂ binds at O–H and loses NHtBu as tBuNH₂; and in this step the radical O takes a hydrogen from the grafted group's central atom", "sort": "hydrogen abstraction by a radical", "process": "Steps of this sort occur in a plasma's half-cycle of atomic layer deposition. These molecules and this surface are one of many combinations that were calculated for comparison, and need not be a working process.", "equation": "O–SiH₂(NHtBu)* + O → O–SiH(NHtBu)* + OH", "notation": "A star marks what is bound to the surface. The atoms before a grafted atom count the surface's hydrogens that its ligands have taken, and it may be bonded to more. NHtBu is tert-butylamido.", "surface": "α-cristobalite SiO₂(101) with 4.9 single silanols per nm², carrying the product of O–H* + SiH₂(NHtBu)₂ → O–SiH₂(NHtBu)* + tBuNH₂. Its Si atom is bonded to one O of the face's own", "molecules": ["SiH₂(NHtBu)₂, bis(tert-butylamino)silane (BTBAS)", "O, oxygen atom"], "series": [{"series": "on α-cristobalite SiO₂(101) with 4.9 single silanols per nm²: first SiH₂(NHtBu)₂ binds at O–H and loses NHtBu as tBuNH₂; and in this step the radical R takes a hydrogen from the grafted group's central atom", "what_changes": "the radical R", "here": "O"}], "method": {"slab": "The slab was cut from the bulk crystal, with two sheets of tetrahedra. Its lowest layers are held at the bulk's places, and their cut bonds are capped with H. Its top was annealed with the learned potential PET-MAD-S 1.6, and r²SCAN+rVV10 then chose among several forms. The cell has r²SCAN+rVV10's own lattice constants. For this record DFT relaxed all but the 40 held atoms of the slab's 129 (Si₃₃C₄H₂₇NO₆₄), in a periodic cell of 12.86 by 12.86 Å at 99° (1.63 nm²) that is 25 Å high. Any DFT that went into making the slab beforehand, as for its lattice constants, was done in our DFT code, another plane-wave PAW code.", "dft": "Plane-wave PAW DFT in VASP 6.6.1, with a cutoff of 500 eV, the Γ point alone, Gaussian smearing of 0.01 eV and a dipole correction. Each gas is one molecule in a box, at the same cutoff. The PAW datasets are VASP's C_GW_new, H_GW, N_GW_new, O_GW_new and Si, whose projectors are applied in real space on slabs. Structures were converged on r²SCAN+rVV10's own forces, to 0.03 eV/Å unless a doubt says otherwise, by our optimiser, in which a learned potential only chooses the next point. Each energy is then a single point from a fresh start, with its total moment held at a whole number. Where a closed shell on a slab had orbitals that polarise easily, or a narrow gap, a start with opposed moments was tried too, and a triplet if that won, if the gap was narrow or, in r²SCAN+rVV10, if one atom had filled and empty levels close together. A molecule with a small gap was tried at other total moments. Other methods began from r²SCAN+rVV10's moments, and on a slab kept an open shell's total. The lowest state is given, and that search can miss a lower one. The values in HSE06-D3(BJ), rev-vdW-DF2 and RPBE are such single points on r²SCAN+rVV10's structures, and not those methods' own minima or saddles. RPBE has no dispersion term, so can put a state that dispersion binds, as it does a large adsorbed molecule, far too high. Short launches in RPBE start each run, seed its spins, and print the charges of r²SCAN+rVV10's orbitals, which they then hold still. Their energies and forces, of which VASP can warn, aren't used.", "search": "The radical was set down by rule at the 2 most open sites, and the path was sought in DFT from there, with no wider search. Another path, or another reaction altogether, may exist.", "clusters": "A value “on a cluster” is the slab's in HSE06-D3(BJ), plus the named method's less HSE06-D3(BJ)'s on H5NO2Si, which is cut from each structure around the reacting atoms, with H on its 2 cut bonds. A gas is its own cluster. Those runs are PySCF's, all-electron and scalar-relativistic (X2C), with density fitting and no counterpoise correction. The functionals are in x2c-TZVPPall with added diffuse functions, and the VV10 and rVV10 terms are evaluated on densities that were converged without them. CCSD(T) is on restricted Hartree–Fock orbitals in x2c-TZVPPall, with a frozen core, and without the empty natural orbitals that MP2 and HSE06 hardly fill. MP2 adds those orbitals and the step to x2c-QZVPPall with diffuse functions, without extrapolating. Whatever the cluster leaves out, such as most of a molecule's binding by dispersion, stays the hybrid's. In six other cases, ωB97M-V's values on a cluster lay a mean 0.07 eV (6%) from its values on the whole slab in our DFT code, mostly binding more, and 0.19 eV (25%) for one adsorption.", "zero_point_terms": "They are harmonic, from the vibrations of 7 atoms at and around the reacting bonds, with all the others held. Each is for r²SCAN+rVV10's own states, and needn't suit a method whose value is between others. DFT's are from central differences of 0.03 Å, which soften the turning of an X–H, so that a free H₂'s or HF's reads up to about 200i cm⁻¹. "}, "known_errors": ["This sort of step hasn't been checked against measurements. Where 17 of our saddles' energies from the gas were set against experiments, mostly for small molecules on silicon and metals, r²SCAN+rVV10 was off by 0.38 eV on average (70% of their mean size), and too low in 16. On the same structures the error was 0.30 eV (55%) in rev-vdW-DF2, 0.28 eV (51%) in RPBE. These checks, and any counts of repeated searches, are from calculations in our DFT code, another code. On our DFT code's structures for 81 cases, VASP's barriers and energies differed from that code's by a mean 0.016 eV in r²SCAN+rVV10 (1.4% of their mean size), by 0.009 eV or less in HSE06-D3(BJ) and RPBE (under 1%), and by 0.031 eV in rev-vdW-DF2 (3%). In the 38 quickest of 64 cases that were repeated whole, r²SCAN+rVV10's values differed by a median 0.013 eV (1%). But three of those searches ended with another path or site, and had values up to fourfold, or 1.5 eV, apart.", "In our DFT code, a finer k-mesh moved barriers and reaction energies by under 0.01 eV on average (under 1%), and by 0.17 eV at most.", "Energies are electronic ones, extrapolated to no smearing, with no zero-point, thermal or entropy terms and no spin–orbit coupling. They hold for this slab and coverage, and the slab's size wasn't varied for this case."], "reacting_bonds": {"site_and_mechanism": "from a SiH₂ bonded to one N and one O", "bonds_to_form": ["O130–H114"], "bonds_to_break": ["Si112–H114"]}, "outcome": "No barrier was found along this path. DFT followed it downhill to the reacted state. It starts 0.09 eV below the reactants apart, with the gas's nearest atom 2.3 Å from one of the surface's. The path's largest rise is from the path's end to the products apart.", "values": [{"quantity": "barrier from the path's start to its end", "definition": "No saddle was found, in r²SCAN+rVV10. The other methods didn't test that.", "eV": {"r²SCAN+rVV10": 0.0}}, {"quantity": "largest rise", "definition": "Each method's own largest rise from one state to a later one, between the reactants and the products, among the states that it calculated. In r²SCAN+rVV10 it's from the path's end to the products apart.", "eV": {"r²SCAN+rVV10": 0.22, "CCSD(T) on a cluster": null, "HSE06-D3(BJ)": 0.16, "rev-vdW-DF2": 0.27, "RPBE": 0.09, "ωB97M-V on a cluster": null}, "agreement": "The slab's 3 methods with dispersion span 0.11 eV, or 50% of r²SCAN+rVV10's value.", "zero_point_term_to_add_eV": {"r²SCAN+rVV10": -0.05}}, {"quantity": "reaction energy", "definition": "The energy of the products apart less that of the reactants apart. It's negative where the step releases energy. The surface after was relaxed from this path's end, and may not be in its lowest form.", "eV": {"r²SCAN+rVV10": -0.67, "CCSD(T) on a cluster": null, "HSE06-D3(BJ)": -0.59, "rev-vdW-DF2": -0.77, "RPBE": -0.8, "ωB97M-V on a cluster": null}, "agreement": "The slab's 3 methods with dispersion agree on the sign, and span 0.18 eV, or 27% of r²SCAN+rVV10's value. RPBE, without dispersion, has the same sign as r²SCAN+rVV10.", "zero_point_term_to_add_eV": {"r²SCAN+rVV10": -0.03}}, {"quantity": "reaction energy before anything leaves", "definition": "The energy of the path's end less that of the reactants apart.", "eV": {"r²SCAN+rVV10": -0.89, "CCSD(T) on a cluster": null, "HSE06-D3(BJ)": -0.75, "rev-vdW-DF2": -1.03, "RPBE": -0.89, "ωB97M-V on a cluster": null}, "agreement": "The slab's 3 methods with dispersion agree on the sign, and span 0.28 eV, or 31% of r²SCAN+rVV10's value. RPBE, without dispersion, has the same sign as r²SCAN+rVV10.", "zero_point_term_to_add_eV": {"r²SCAN+rVV10": 0.01}}, {"quantity": "desorption energy of what leaves", "definition": "The energy of the products apart less that of the path's end. It includes the surface's relaxation afterwards, and no barrier to it was searched for.", "eV": {"r²SCAN+rVV10": 0.22, "CCSD(T) on a cluster": null, "HSE06-D3(BJ)": 0.16, "rev-vdW-DF2": 0.27, "RPBE": 0.09, "ωB97M-V on a cluster": null}, "agreement": "The slab's 3 methods with dispersion agree on the sign, and span 0.11 eV, or 50% of r²SCAN+rVV10's value. RPBE, without dispersion, has the same sign as r²SCAN+rVV10.", "zero_point_term_to_add_eV": {"r²SCAN+rVV10": -0.05}}], "notes": ["A separate search over sites and conformers found no product of this equation alone that lies more than 0.05 eV below this path's.", "CCSD(T) on a cluster gave no energy for the arriving gas and the path's end. A closed shell or a doublet on the cluster can't stand for the slab's spin.", "ωB97M-V on a cluster gave no energy for the arriving gas and the path's end. A closed shell or a doublet on the cluster can't stand for the slab's spin.", "HSE06-D3(BJ)'s exact exchange is on VASP's coarser grid (PRECFOCK = Fast). "], "states": {"about": "All of these are r²SCAN+rVV10's, unless a key names another method. An atom's number is its place in the cell, and a bonded neighbour is any atom within about 1.3 times the sum of the covalent radii, which at a saddle can be a mere contact. Energies count from the surface before the step, with any arriving gas far away. Stiff vibrations are the harmonic ones above 1300 cm⁻¹, of the atoms around the reacting bonds alone. An atom's moment is that within its Voronoi cell. A slab's gap and edges are those of the whole thin slab at its k-points, surface states and underside included, so they aren't the material's own. Where a molecule has no bound empty level, its LUMO is a state of its box. The dipole is the whole cell's, and is positive where its positive end is on top. Bader's charges are from VASP's smooth valence density, in basins that critic2 found, and in tests lay up to 0.23 e from those of our DFT code (about 6% of Si's, and 10% of H's). ", "in_order": [{"state": "the surface before the step", "is": "a minimum", "lengths_Å": {"Si112–H114": 1.48}, "stiff_vibrations_per_cm": [1354, 2215, 2222, 3389], "bonded_neighbours_Å": {"Si112": "H113 1.48, H114 1.48, O104 1.63, N119 1.74", "H114": "Si112 1.48"}, "bader_charges_e": {"Si112": 2.9, "H114": -0.65}, "gap_eV": {"r²SCAN+rVV10": 5.27, "HSE06-D3(BJ)": 6.12}, "band_edges_from_the_vacuum_eV": {"r²SCAN+rVV10": {"highest_filled": -6.45, "lowest_empty": -1.18}, "HSE06-D3(BJ)": {"highest_filled": -7.12, "lowest_empty": -1.0}}, "dipole_e_Å": 0.27}, {"state": "the arriving gas", "is": "an atom of O", "bonded_neighbours_Å": {"O130": "none"}, "bader_charges_e": {"O130": 0.0}, "moments_muB": {"molecule": 2.0, "O130": 2.0}}, {"state": "the path's start", "is": "no minimum, but the point from which DFT's free relaxation began, as a rule placed it", "energy_eV": -0.09, "lengths_Å": {"O130–H114": 2.26, "Si112–H114": 1.5}}, {"state": "the path's end", "is": "a minimum", "energy_eV": -0.89, "lengths_Å": {"O130–H114": 0.99, "Si112–H114": 2.46}, "stiff_vibrations_per_cm": [1352, 2128, 3301, 3379], "bonded_neighbours_Å": {"Si112": "H113 1.49, O104 1.63, N119 1.74", "H114": "O130 0.99", "O130": "H114 0.99"}, "bader_charges_e": {"Si112": 2.21, "H114": 0.56, "O130": -0.68}, "moments_muB": {"cell": 2.0, "O130": 0.92, "Si112": 0.45, "H114": 0.22, "H113": 0.11}, "gap_eV": {"r²SCAN+rVV10": 0.32, "HSE06-D3(BJ)": 1.37}, "dipole_e_Å": -0.15}, {"state": "the surface after the step", "is": "a minimum", "stiff_vibrations_per_cm": [1348, 2100, 3383], "bonded_neighbours_Å": {"Si112": "H113 1.50, O104 1.64, N119 1.74"}, "bader_charges_e": {"Si112": 2.18}, "moments_muB": {"cell": 1.0, "Si112": 0.64, "H113": 0.12}, "gap_eV": {"r²SCAN+rVV10": 2.32, "HSE06-D3(BJ)": 2.91}, "band_edges_from_the_vacuum_eV": {"r²SCAN+rVV10": {"highest_filled": -4.89, "lowest_empty": -2.57}, "HSE06-D3(BJ)": {"highest_filled": -5.35, "lowest_empty": -2.44}}, "dipole_e_Å": 0.23}, {"state": "the leaving gas", "is": "a molecule of HO", "lengths_Å": {"O130–H114": 0.97}, "stiff_vibrations_per_cm": [3686], "bonded_neighbours_Å": {"H114": "O130 0.97", "O130": "H114 0.97"}, "bader_charges_e": {"H114": 0.6, "O130": -0.6}, "moments_muB": {"molecule": 1.0, "O130": 0.95}, "homo_lumo_gap_eV": {"r²SCAN+rVV10": 2.33, "HSE06-D3(BJ)": 4.09}}]}, "structures": {"about": "Positions in Å of the reacting groups and the atoms that hold them, with the vacuum along +z. The slab is periodic in its plane, so two bonded atoms may be printed a cell apart. The minima and saddles are r²SCAN+rVV10's.", "the path's start": "O104 4.98 11.66 14.26; Si112 4.23 11.48 15.69; H113 3.41 12.67 16.02; H114 5.26 11.30 16.76; N119 3.18 10.11 15.46; O130 6.63 11.12 18.54", "the path's end": "O104 4.94 11.64 14.23; Si112 4.18 11.48 15.66; H113 3.32 12.68 15.93; H114 5.41 10.91 17.71; N119 3.19 10.07 15.48; O130 5.40 10.46 18.59"}, "run_times": ["search for the lowest product with the learned potential PET-MAD and D3(BJ), 2 runs (130 to 145 atoms): 707 to 955 s each on 16 vCPUs (AMD EPYC).", "first guesses at the step's saddles with the learned potential PET-MAD and D3(BJ) (145 atoms): 638 s on 16 vCPUs (AMD EPYC).", "relaxations with a learned potential, and not DFT (129 atoms): 52 s on one shared H100.", "checks of the proposed structures with the learned potential PET-MAD and D3(BJ) (145 atoms): 141 s on 8 vCPUs (AMD EPYC).", "single points of a molecule or a capped cluster in HSE06-D3(BJ), ωB97M-V, r²SCAN+rVV10, in a triple-zeta basis, in PySCF, 3 runs (2 to 8 atoms): 23 to 64 s each on 8 vCPUs (AMD EPYC).", "CCSD(T) of a molecule or a capped cluster in a triple-zeta basis, with MP2 in a quadruple-zeta one, in PySCF, 3 runs (2 to 8 atoms): 19 to 59 s each on 8 vCPUs (AMD EPYC, Intel Xeon)."]}